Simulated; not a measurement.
{"material": "Hf0.5Zr0.5O2 with Si on 6.25% of the cation sites, as a (111) film at -1% biaxial strain", "wanted": "its permittivity, stiffness and piezoelectric constants", "series": ["Hf0.5Zr0.5O2 with 2 Si on cation sites, in a cell of 32 formula units, as a (111) film: the strain changes", "Fluorite oxides with 2 Si on cation sites, in a cell of 32 formula units, as a (111) film at -1% strain: the host changes", "Hf0.5Zr0.5O2 with 2 X on cation sites, in a cell of 32 formula units, as a (111) film at -1% strain: the element X changes"], "method": "Plane-wave PAW DFT in our DFT code, at 0 K, in a neutral periodic cell of 32 formula units, Hf15Zr15Si2O64, with a smooth cutoff centred at 570 eV (510 in HSE06). Structures were searched with the learned potential PET-MAD, and relaxed on the forces of r²SCAN+rVV10. The cations are in one fixed quasi-random arrangement. The search for the tetragonal phase leans against forms in which Hf and Zr lose their eighth bond, so such a form can lie lower. The film is a bulk cell with no surfaces, whose plane is held at this strain from the same composition's stress-free polar phase (positive is tensile). It can stretch and shear out of that plane. The other phases are clamped to that plane, each in the lowest of the orientations that fit it best. One that wasn't found may last in an orientation that fits less well. Values in r²SCAN, PBEsol and LDA are each relaxed again in that functional, on its own lattice. Gaps are between the last filled and the first empty level on four k-points that include Γ, after a search for lower electronic states, and HSE06's are on the r²SCAN+rVV10 structures. Optical permittivities and Born charges are by perturbation theory, on k-points that our DFT code refines. The ions' harmonic response, the stiffness and the Berry phases are by finite differences on the k-point (¼, ¼, ¼).", "definitions": "Permittivities are relative and at fixed strain, stiffnesses are at fixed field, and piezoelectric constants are the proper ones. All are those of one domain, with no part from moving walls, hopping defects or a change of phase. Axes 1, 2 and 3 are x, y and z, which lie along or near each cell's a, b and c. In the polar phase a is the long axis, and c points along the polarisation as counted from the fluorite structure. The tetragonal phase has a cell like the fluorite's, and its fourfold axis is that of its largest shift, which is usually a. d33f is along the normal of the film, with the plane across it clamped. A mean is a third of the trace. Stiffnesses are the slopes of the stress in the strained state, and C13 is that of σ3. The effective polar frequency is that at which one vibration with all the Born charges' strength would give the ions' part of the permittivity. The shifts are means along axis 3, for a field or a strain along it, and linearity is tested only there. Coordinations are Hoppe's effective ones.", "known_errors": ["Mean errors of r²SCAN+rVV10 against measurements at room temperature, with marks that were set beforehand: monoclinic and polar fluorites' static permittivity, 17% on 4 values (mark 25%); bulk yttria-stabilised zirconia's static permittivity, 21% on 4 values (mark 20%) and 44% on 1 change with doping, which misses; doped tetragonal and cubic films' static permittivity, 41% on 6 values (mark 25%), which misses; yttria-stabilised zirconia's optical permittivity, 9% on 1 value (mark 10%).", "For HfO2 and its alloys alone, the sizes were off by these amounts: static permittivity −31 to +145% (8 values).", "For ZrO2 and its alloys alone, the sizes were off by these amounts: static permittivity −11 to +27% (6 values); optical permittivity +9% (1 value).", "Laboratories differ by up to about half on these permittivities. Stiffnesses, piezoelectric constants, strained films and uncompensated vacancies weren't checked against measurements.", "Against denser k-meshes, in one or two doped cells, the semilocal permittivities, stiffnesses and e33 moved by 0.2% at most, and the shears' e by under 2%, but the one k-point splits tetragonal HfO2's two equal principal values by up to 6%.", "In 16 polar cells VASP, along our DFT code's patterns of shifts, differed on average by 2.9% in the ions' part of ε33, 3.7% in e33 and 0.6% in C33.", "In 3 doped hafnias, the standard deviation between two or three quasi-random arrangements was 0 to 2% in the monoclinic phase's mean static permittivity, 1 to 5% in the polar one's, 18 to 39% in the tetragonal one's and 7 to 43% in e33.", "In 5 doped zirconias, the standard deviation between two or three quasi-random arrangements was 0 to 1% in the monoclinic phase's mean static permittivity, 1 to 10% in the polar one's, 2 to 7% in the tetragonal one's and 3 to 32% in e33."], "doubts": ["Some of these results are doubtful; see the notes after them."], "phases": {"polar orthorhombic (Pca2₁)": {"mean_static_permittivity": {"r²SCAN+rVV10": 25.4, "r²SCAN": 26.7, "PBEsol": 26.6, "LDA": 25.3}, "static_permittivity_normal_to_the_film": {"r²SCAN+rVV10": 26.2, "r²SCAN": 27.5, "PBEsol": 27.7, "LDA": 26.8}, "static_permittivity_11_22_33": {"r²SCAN+rVV10": [19.2, 27.1, 30.0], "r²SCAN": [19.6, 28.6, 32.0], "PBEsol": [20.3, 29.1, 30.4], "LDA": [19.4, 27.6, 28.9]}, "mean_optical_permittivity": {"r²SCAN+rVV10": 4.8, "r²SCAN": 4.77, "PBEsol": 5.22, "LDA": 5.23}, "e33_C_per_m2": {"r²SCAN+rVV10": -2.18, "r²SCAN": -2.22, "PBEsol": -2.03, "LDA": -2.14}, "e31_C_per_m2": {"r²SCAN+rVV10": -2.24, "r²SCAN": -2.7, "PBEsol": -2.15, "LDA": -1.67}, "e32_C_per_m2": {"r²SCAN+rVV10": -1.86, "r²SCAN": -1.83, "PBEsol": -1.8, "LDA": -1.8}, "e15_C_per_m2": {"r²SCAN+rVV10": -0.45, "r²SCAN": -0.54, "PBEsol": -0.44, "LDA": -0.32}, "e24_C_per_m2": {"r²SCAN+rVV10": 0.84, "r²SCAN": 0.75, "PBEsol": 0.95, "LDA": 1.15}, "d33f_pm_per_V": {"r²SCAN+rVV10": -5.45, "r²SCAN": -8.45, "PBEsol": -4.65, "LDA": -2.81}, "C11_C22_C33_GPa": {"r²SCAN+rVV10": [321, 392, 384], "r²SCAN": [280, 389, 376], "PBEsol": [313, 373, 368], "LDA": [363, 390, 385]}, "C23_C13_C12_GPa": {"r²SCAN+rVV10": [142, 101, 136], "r²SCAN": [140, 80, 123], "PBEsol": [136, 101, 133], "LDA": [144, 125, 153]}, "C44_C55_C66_GPa": {"r²SCAN+rVV10": [84, 53, 105], "r²SCAN": [83, 37, 97], "PBEsol": [78, 51, 100], "LDA": [81, 65, 111]}, "gap_eV": {"r²SCAN+rVV10": 4.58, "r²SCAN": 4.6, "PBEsol": 4.05, "LDA": 4.05, "HSE06": 5.73}, "lattice_constants_A": {"r²SCAN+rVV10": [5.28, 4.99, 5.019], "r²SCAN": [5.306, 5.0, 5.036], "PBEsol": [5.27, 4.983, 5.012], "LDA": [5.215, 4.945, 4.968]}, "what_explains_them_in_r²SCAN+rVV10": {"angles_deg": [89.5, 89.3, 89.4], "volume_per_cation_site_A3": 33.05, "density_g_per_cm3": 8.047, "by_element": {"Si": {"coordination": 5.3, "bond_A": 1.794, "bader_charge_e": 3.3, "mean_born_charge_e": 4.39, "shift_against_O_pm_per_MV_per_cm": 0.47, "shift_against_O_pm_per_percent_of_strain": 0.07}, "Hf": {"coordination": 6.3, "bond_A": 2.107, "bader_charge_e": 2.73, "mean_born_charge_e": 5.23, "shift_against_O_pm_per_MV_per_cm": 1.13, "shift_against_O_pm_per_percent_of_strain": -1.44}, "Zr": {"coordination": 6.5, "bond_A": 2.129, "bader_charge_e": 2.69, "mean_born_charge_e": 5.3, "shift_against_O_pm_per_MV_per_cm": 1.08, "shift_against_O_pm_per_percent_of_strain": -1.54}, "O": {"coordination": 3.1, "bond_A": 2.081, "bader_charge_e": -1.37, "mean_born_charge_e": -2.6}}, "mean_stress_in_the_plane_GPa": -3.0, "anions'_mean_polar_shift_A": 0.223, "effective_polar_frequency_per_cm": 292, "ions'_part_of_the_permittivity_33": {"linear": 25.2, "between fields of ±1 MV/cm": 25.4}, "with_the_ions_clamped": {"e33_C_per_m2": 0.54, "C33_GPa": 463}, "ions'_part_of_e33_C_per_m2": {"linear": -2.72, "between strains of ±0.5%": -2.72}}}, "tetragonal (P4₂/nmc)": {"orientation": "It has its fourfold axis at about 55° to the film's normal.", "mean_static_permittivity": {"r²SCAN+rVV10": 41.4, "r²SCAN": 42.2, "PBEsol": 45.6, "LDA": 36.6}, "static_permittivity_normal_to_the_film": {"r²SCAN+rVV10": 48.9, "r²SCAN": 49.3, "PBEsol": 55.4, "LDA": 43.1}, "static_permittivity's_principal_values": {"r²SCAN+rVV10": [20.3, 35.2, 68.7], "r²SCAN": [20.9, 36.3, 69.2], "PBEsol": [21.6, 37.8, 77.4], "LDA": [20.1, 35.6, 54.0]}, "mean_optical_permittivity": {"r²SCAN+rVV10": 4.78, "r²SCAN": 4.76, "PBEsol": 5.2, "LDA": 5.21}, "gap_eV": {"r²SCAN+rVV10": 4.71, "r²SCAN": 4.72, "PBEsol": 4.18, "LDA": 4.18, "HSE06": 5.88}, "lattice_constants_A": {"r²SCAN+rVV10": [5.082, 5.057, 5.213], "r²SCAN": [5.096, 5.07, 5.236], "PBEsol": [5.076, 5.053, 5.205], "LDA": [5.031, 5.013, 5.144]}, "share_of_Hf_and_Zr_with_eight_bonds_of_those_that_vacancies_allow": {"r²SCAN+rVV10": 0.5, "r²SCAN": 0.5, "PBEsol": 0.53, "LDA": 0.57}, "what_explains_them_in_r²SCAN+rVV10": {"angles_deg": [86.6, 89.3, 90.9], "volume_per_cation_site_A3": 33.43, "density_g_per_cm3": 7.957, "by_element": {"Si": {"coordination": 4.0, "bond_A": 1.67, "bader_charge_e": 3.31, "mean_born_charge_e": 3.91, "shift_against_O_pm_per_MV_per_cm": 0.97}, "Hf": {"coordination": 6.2, "bond_A": 2.116, "bader_charge_e": 2.73, "mean_born_charge_e": 5.23, "shift_against_O_pm_per_MV_per_cm": 0.65}, "Zr": {"coordination": 6.7, "bond_A": 2.149, "bader_charge_e": 2.7, "mean_born_charge_e": 5.31, "shift_against_O_pm_per_MV_per_cm": 0.84}, "O": {"coordination": 3.0, "bond_A": 2.074, "bader_charge_e": -1.38, "mean_born_charge_e": -2.59}}, "mean_stress_in_the_plane_GPa": 1.4, "anions'_mean_tetragonal_shift_along_a_b_c_A": [0.01, 0.04, 0.33], "effective_polar_frequency_per_cm": 215, "ions'_part_of_the_permittivity_33": {"linear": 19.6, "between fields of ±1 MV/cm": 19.3}}}, "monoclinic (P2₁/c)": {"orientation": "It has its long axis (when stress-free) at about 55° to the film's normal, its twofold axis at about 55° to the film's normal and the normal within its acute angle.", "mean_static_permittivity": {"r²SCAN+rVV10": 23.7, "r²SCAN": 23.8, "PBEsol": 23.7, "LDA": 22.9}, "static_permittivity_normal_to_the_film": {"r²SCAN+rVV10": 20.9, "r²SCAN": 21.0, "PBEsol": 21.4, "LDA": 20.6}, "static_permittivity's_principal_values": {"r²SCAN+rVV10": [16.2, 23.1, 31.7], "r²SCAN": [16.4, 23.4, 31.7], "PBEsol": [16.9, 23.3, 31.0], "LDA": [16.4, 22.3, 30.0]}, "mean_optical_permittivity": {"r²SCAN+rVV10": 4.64, "r²SCAN": 4.61, "PBEsol": 5.04, "LDA": 5.05}, "gap_eV": {"r²SCAN+rVV10": 4.61, "r²SCAN": 4.58, "PBEsol": 4.07, "LDA": 4.12, "HSE06": 5.77}, "lattice_constants_A": {"r²SCAN+rVV10": [5.027, 5.157, 5.379], "r²SCAN": [5.04, 5.173, 5.402], "PBEsol": [5.023, 5.154, 5.376], "LDA": [4.982, 5.112, 5.32]}, "what_explains_them_in_r²SCAN+rVV10": {"angles_deg": [83.9, 88.1, 90.4], "volume_per_cation_site_A3": 34.65, "density_g_per_cm3": 7.677, "by_element": {"Si": {"coordination": 4.8, "bond_A": 1.742, "bader_charge_e": 3.3, "mean_born_charge_e": 4.15, "shift_against_O_pm_per_MV_per_cm": 0.41}, "Hf": {"coordination": 6.2, "bond_A": 2.111, "bader_charge_e": 2.73, "mean_born_charge_e": 5.21, "shift_against_O_pm_per_MV_per_cm": 0.49}, "Zr": {"coordination": 6.2, "bond_A": 2.12, "bader_charge_e": 2.69, "mean_born_charge_e": 5.28, "shift_against_O_pm_per_MV_per_cm": 0.55}, "O": {"coordination": 3.0, "bond_A": 2.073, "bader_charge_e": -1.37, "mean_born_charge_e": -2.59}}, "mean_stress_in_the_plane_GPa": 1.6, "effective_polar_frequency_per_cm": 298, "ions'_part_of_the_permittivity_33": {"linear": 13.0, "between fields of ±1 MV/cm": 13.0}}}}, "changes": {"from": "Hf0.5Zr0.5O2 with Si on 6.25% of the cation sites, as a (111) film at 0% biaxial strain", "the polar phase's static permittivity normal to the film": {"r²SCAN+rVV10": 1.0, "r²SCAN": 1.4, "PBEsol": 1.1, "LDA": 1.1, "methods_agree_on_the_sign": "yes"}, "the polar phase's e33, in C/m²": {"r²SCAN+rVV10": -0.51, "r²SCAN": -0.5, "PBEsol": -0.42, "LDA": -0.52, "methods_agree_on_the_sign": "yes"}, "the polar phase's d33 with its plane clamped, in pm/V": {"r²SCAN+rVV10": -1.5, "r²SCAN": -1.86, "PBEsol": -0.99, "LDA": -0.92, "methods_agree_on_the_sign": "yes"}, "the tetragonal phase's static permittivity normal to the film, with its fourfold axis at about 55° to the film's normal": {"r²SCAN+rVV10": 13.7, "r²SCAN": 12.3, "PBEsol": 19.7, "LDA": 9.7, "methods_agree_on_the_sign": "yes", "note": "In at least one method the other case's tetragonal cell is far from its pure phase."}}, "r²SCAN+rVV10_structure_of_the_polar_phase": {"cell_A": [[10.56, 0.034, 0.054], [0.078, 9.979, 0.054], [0.078, 0.034, 10.038]], "fractional_positions": {"Si": "0.9734 0.0154 0.9975; 0.7844 0.4993 0.7316", "Hf": "0.9824 0.9914 0.5009; 0.0212 0.7656 0.2473; 0.9919 0.4998 0.4997; 0.0114 0.2501 0.7443; 0.7371 0.7585 0.4966; 0.7400 0.2659 0.5135; 0.5097 0.7444 0.7434; 0.5230 0.7562 0.2493; 0.4743 0.4856 0.0061; 0.4807 0.4979 0.4990; 0.5130 0.2588 0.7527; 0.2764 0.9900 0.2516; 0.2336 0.7566 0.0019; 0.2312 0.7629 0.5052; 0.2291 0.2484 0.9999", "Zr": "0.0093 0.7674 0.7631; 0.9785 0.4934 0.9953; 0.0157 0.2540 0.2509; 0.7606 0.9871 0.7544; 0.7697 0.9966 0.2379; 0.7274 0.7314 0.9791; 0.7697 0.4894 0.2582; 0.7298 0.2645 0.9992; 0.4956 0.9927 0.9970; 0.4892 0.9908 0.5033; 0.5225 0.2592 0.2614; 0.2638 0.9917 0.7578; 0.2566 0.4918 0.7509; 0.2611 0.4887 0.2521; 0.2381 0.2545 0.4991", "O": "0.8535 0.8522 0.8754; 0.8834 0.8560 0.6218; 0.8654 0.8561 0.3669; 0.9322 0.8978 0.1177; 0.9174 0.5924 0.8127; 0.8136 0.5899 0.5820; 0.9326 0.5963 0.3285; 0.8216 0.5972 0.0850; 0.8291 0.3827 0.8639; 0.8917 0.3736 0.6329; 0.8705 0.3552 0.3811; 0.8859 0.3532 0.1203; 0.9337 0.0905 0.8438; 0.8293 0.1052 0.5950; 0.9322 0.0932 0.3302; 0.8285 0.0944 0.0612; 0.6055 0.8708 0.8666; 0.6380 0.8928 0.6216; 0.6172 0.8947 0.3699; 0.6593 0.8753 0.1165; 0.6819 0.6186 0.8071; 0.5661 0.6627 0.5635; 0.6838 0.6554 0.3258; 0.5639 0.6497 0.0695; 0.5841 0.3644 0.8993; 0.6595 0.3993 0.6569; 0.6195 0.3947 0.3931; 0.6353 0.3947 0.1369; 0.6717 0.1421 0.8371; 0.5740 0.1634 0.5761; 0.6913 0.1601 0.3336; 0.5807 0.1429 0.0958; 0.3580 0.8537 0.8774; 0.3844 0.8542 0.6283; 0.3691 0.8518 0.3782; 0.4078 0.8627 0.1262; 0.4241 0.5881 0.8265; 0.3182 0.5959 0.5768; 0.4333 0.5887 0.3193; 0.3115 0.5899 0.0770; 0.3462 0.3571 0.8774; 0.3908 0.3602 0.6276; 0.3668 0.3591 0.3795; 0.3844 0.3471 0.1294; 0.4300 0.0917 0.8242; 0.3203 0.0894 0.5766; 0.4344 0.0936 0.3307; 0.3221 0.0877 0.0703; 0.0923 0.9078 0.9074; 0.1314 0.8956 0.6392; 0.1168 0.8969 0.3852; 0.1698 0.8641 0.1511; 0.1709 0.6609 0.8288; 0.0680 0.6611 0.5818; 0.1789 0.6533 0.3358; 0.0633 0.6537 0.0742; 0.0960 0.3863 0.8699; 0.1387 0.3904 0.6218; 0.1143 0.3907 0.3739; 0.1337 0.3840 0.1211; 0.1803 0.1616 0.8173; 0.0690 0.1566 0.5712; 0.1857 0.1584 0.3179; 0.0655 0.1328 0.0677"}}, "notes_on_the_results": {"doubts": ["In every method the tetragonal cell has distorted with the cell's own period, and only 50 to 57% of the Hf and Zr that could have eight bonds keep them. That can halve its permittivity.", "In every method the monoclinic cell lies 32 to 36% of the way from the pure phase to the tetragonal phase, so its permittivity can be far from an undistorted one's."]}, "run_times": ["one phase's search with PET-MAD, and its r²SCAN+rVV10 relaxations in our DFT code, 3 runs (96 atoms): 593 to 823 s each on 4 vCPUs (AMD EPYC).", "one phase's search with PET-MAD, and its r²SCAN+rVV10 relaxations in our DFT code, 3 runs (96 atoms): 344 to 672 s each on 8 vCPUs (AMD EPYC).", "one phase's r²SCAN+rVV10 relaxations in our DFT code as a clamped film, with starts and steps from PET-MAD, 3 runs (96 atoms): 488 to 1,007 s each on 8 vCPUs (Intel Xeon).", "r²SCAN+rVV10 relaxations and responses to fields and strains, for 3 phases, in our DFT code (96 atoms): 4,040 s on 16 vCPUs (Intel Xeon).", "the phases relaxed again in r²SCAN, in our DFT code, with steps from PET-MAD (96 atoms): 229 s on 8 vCPUs (Intel Xeon).", "r²SCAN relaxations and responses to fields and strains, for 3 phases, in our DFT code (96 atoms): 1,503 s on 16 vCPUs (AMD EPYC).", "the phases relaxed again in PBEsol, in our DFT code, with steps from PET-MAD (96 atoms): 155 s on 8 vCPUs (AMD EPYC).", "PBEsol relaxations and responses to fields and strains, for 3 phases, in our DFT code (96 atoms): 1,027 s on 16 vCPUs (AMD EPYC 9R45).", "the phases relaxed again in LDA, in our DFT code, with steps from PET-MAD (96 atoms): 341 s on 8 vCPUs (AMD EPYC).", "LDA relaxations and responses to fields and strains, for 3 phases, in our DFT code (96 atoms): 943 s on 16 vCPUs (AMD EPYC).", "HSE06 single points in our DFT code, with a search for lower electronic states (96 atoms): 918 s on 16 vCPUs (Intel Xeon)."]}